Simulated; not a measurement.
{"material": "amorphous Zr₀.₉Si₀.₁O₂ on monolayer MoS₂", "family": "amorphous insulators on monolayer channels", "design": {"channel": "MoS2", "host": "Zr", "guest": "Si", "share": 0.1, "nitrogen": 0}, "what": "one cell of amorphous Zr₀.₉Si₀.₁O₂", "formula": "Zr30O66Si3", "method": "Quenched from the melt with the learned potential PET-MAD, which also gave the vibrations, and relaxed with its cell in r²SCAN (our DFT code). The gap with vibrations is from one snapshot, so its difference from the gap at rest is noisy. A gap is at Γ. It passes over one filled level for every 20 anions, and up to as many empty ones that are spread over fewer than ten atoms. The optical permittivity is from r²SCAN in VASP.", "check_against_measurements": {"summary": "This method failed its check, against 20 barriers for holes by photoemission on MoS₂ and WS₂ of one or more layers. A change of insulator was 1.31 eV off (root mean square), where 0.5 was allowed and predicting no change gives 1.28. The values were 1.0 eV off, and the worst, one each of TiO₂ and ZnO, 2.5 eV. Three changes of channel on silica were 0.95 eV off, against 0.57. Six conduction edges by internal photoemission were from 0.4 eV too low to 1.4 eV too high. These figures are from before hydrogen was tethered to the anions in the melt. The channel's gap, which the barrier for electrons subtracts, is unchecked, as are the density, the permittivity and the bonds.", "properties": {}}, "caveats": ["By our own rule, a cell is partly crystallised if its cations' strongest Bragg peak is over half a perfect crystal's. Glassy ones have 0.15 to 0.4 of it, and some lie between.", "The hybrid's gaps of these glasses can miss those of real films by about 2 eV either way. Silica's is 9.9 eV against a measured 8.9 (Afanas'ev and Stesmans, 2000)."], "quench_ps": 13.8, "partly_crystallised": false, "density_g_cm3": 4.886, "optical_permittivity_zz": 4.208, "gap_ev": {"r2scan": 4.316, "hse06": 5.41, "dielectric_dependent_pbe0": 6.058, "dielectric_dependent_pbe0_with_vibrations": 5.699}, "cations": {"Si": {"anions_around": 4.333, "median_bond_angstrom": 1.649}, "Zr": {"anions_around": 6.4, "median_bond_angstrom": 2.122}}, "largest_force_left_ev_angstrom": 0.027, "structure_from_learned_potential": {"lattice_angstrom": [[10.947, 0.0, 0.0], [0.0, 10.947, 0.0], [0.0, 0.0, 10.947]], "sites_fractional": [["O", 0.5321, 0.5095, 0.095], ["Zr", 0.9092, 0.6027, 0.8112], ["Zr", 0.4412, 0.875, 0.6909], ["O", 0.1398, 0.2464, 0.8304], ["O", 0.9155, 0.5205, 0.3814], ["O", 0.3413, 0.2706, 0.687], ["O", 0.1337, 0.8015, 0.9105], ["Zr", 0.2506, 0.1063, 0.7569], ["O", 0.5988, 0.9113, 0.3076], ["O", 0.0576, 0.4915, 0.7612], ["Zr", 0.7266, 0.8285, 0.6165], ["O", 0.3525, 0.8295, 0.0058], ["O", 0.0862, 0.4299, 0.2544], ["O", 0.2816, 0.8987, 0.3491], ["O", 0.2057, 0.0441, 0.9427], ["Zr", 0.3053, 0.3501, 0.2981], ["O", 0.0775, 0.0335, 0.4102], ["O", 0.9269, 0.1964, 0.321], ["Zr", 0.0286, 0.7667, 0.0633], ["O", 0.0152, 0.7271, 0.7275], ["O", 0.4719, 0.2688, 0.2334], ["Zr", 0.9999, 0.9103, 0.8206], ["O", 0.0819, 0.6558, 0.4041], ["O", 0.5531, 0.8308, 0.5423], ["Zr", 0.4872, 0.3301, 0.0475], ["O", 0.3204, 0.7488, 0.7178], ["O", 0.6772, 0.1706, 0.8173], ["O", 0.8808, 0.781, 0.9218], ["Zr", 0.7575, 0.5239, 0.494], ["O", 0.9995, 0.954, 0.0479], ["Zr", 0.4326, 0.6695, 0.0378], ["Zr", 0.1851, 0.6555, 0.7958], ["O", 0.7759, 0.409, 0.1558], ["O", 0.3047, 0.3874, 0.1136], ["O", 0.1156, 0.1403, 0.1573], ["O", 0.7881, 0.4933, 0.6776], ["O", 0.16, 0.18, 0.5972], ["Zr", 0.6893, 0.7943, 0.9157], ["O", 0.1751, 0.6536, 0.1518], ["O", 0.6105, 0.7343, 0.0735], ["O", 0.6027, 0.1928, 0.6015], ["Zr", 0.2696, 0.0516, 0.4449], ["Zr", 0.0011, 0.0253, 0.2328], ["O", 0.8946, 0.213, 0.6002], ["O", 0.5924, 0.3878, 0.8927], ["Zr", 0.1644, 0.3625, 0.682], ["Zr", 0.0566, 0.1612, 0.9839], ["O", 0.5811, 0.5947, 0.504], ["Zr", 0.711, 0.5761, 0.1277], ["Zr", 0.9268, 0.3267, 0.1908], ["O", 0.4157, 0.6991, 0.2312], ["Zr", 0.5402, 0.7343, 0.3719], ["O", 0.0518, 0.8317, 0.2503], ["O", 0.2136, 0.221, 0.3712], ["Zr", 0.7519, 0.1144, 0.9781], ["O", 0.1242, 0.9814, 0.7181], ["O", 0.3493, 0.0116, 0.6078], ["O", 0.3716, 0.6916, 0.4574], ["O", 0.8869, 0.1668, 0.0947], ["O", 0.2672, 0.5167, 0.6641], ["Zr", 0.6313, 0.5369, 0.7921], ["Zr", 0.4002, 0.5271, 0.539], ["O", 0.6802, 0.1248, 0.3164], ["Zr", 0.5173, 0.0783, 0.2105], ["O", 0.8166, 0.7206, 0.4966], ["Si", 0.0766, 0.5018, 0.3934], ["O", 0.4395, 0.102, 0.3807], ["Zr", 0.2425, 0.7266, 0.3174], ["Zr", 0.1563, 0.492, 0.0594], ["O", 0.9142, 0.0936, 0.8627], ["Si", 0.334, 0.9719, 0.9749], ["Zr", 0.5118, 0.2749, 0.76], ["Zr", 0.5736, 0.2485, 0.431], ["O", 0.7427, 0.6999, 0.747], ["O", 0.2453, 0.5069, 0.3891], ["O", 0.6083, 0.184, 0.0751], ["O", 0.0336, 0.3477, 0.0356], ["Zr", 0.0268, 0.205, 0.4748], ["O", 0.4338, 0.3742, 0.4404], ["O", 0.7579, 0.5753, 0.9389], ["Zr", 0.9101, 0.7253, 0.3321], ["O", 0.8855, 0.6733, 0.1587], ["O", 0.7035, 0.3693, 0.4242], ["O", 0.0315, 0.5957, 0.9621], ["O", 0.4101, 0.2401, 0.9105], ["Si", 0.7175, 0.9878, 0.363], ["O", 0.3924, 0.0389, 0.0923], ["O", 0.516, 0.4463, 0.6771], ["O", 0.6962, 0.645, 0.3059], ["O", 0.8511, 0.9382, 0.6993], ["O", 0.2848, 0.5714, 0.9404], ["O", 0.5294, 0.6736, 0.8641], ["O", 0.6145, 0.8953, 0.7656], ["Zr", 0.7747, 0.1099, 0.6722], ["O", 0.839, 0.9227, 0.3082], ["O", 0.7, 0.9526, 0.0101], ["O", 0.3955, 0.9937, 0.8385], ["O", 0.7328, 0.9977, 0.5102], ["O", 0.0729, 0.3968, 0.5056]]}, "structure_after_r2scan": {"lattice_angstrom": [[10.733, 0.272, -0.073], [0.272, 11.129, 0.019], [-0.073, 0.019, 11.039]], "sites_fractional": [["O", 0.5354, 0.5176, 0.0947], ["Zr", 0.9093, 0.6029, 0.8149], ["Zr", 0.4369, 0.8657, 0.6957], ["O", 0.1284, 0.2403, 0.8185], ["O", 0.9148, 0.5286, 0.3818], ["O", 0.3383, 0.2663, 0.6932], ["O", 0.1335, 0.7947, 0.9134], ["Zr", 0.242, 0.098, 0.7477], ["O", 0.5962, 0.9124, 0.314], ["O", 0.0604, 0.4886, 0.7675], ["Zr", 0.7278, 0.8276, 0.6221], ["O", 0.3491, 0.8372, 0.0104], ["O", 0.0844, 0.4346, 0.2515], ["O", 0.2923, 0.9032, 0.345], ["O", 0.1979, 0.0416, 0.9371], ["Zr", 0.3121, 0.3408, 0.3036], ["O", 0.0793, 0.0364, 0.4044], ["O", 0.9263, 0.2001, 0.311], ["Zr", 0.0264, 0.7655, 0.0635], ["O", 0.0153, 0.723, 0.7312], ["O", 0.4894, 0.2737, 0.2371], ["Zr", 0.0028, 0.9077, 0.8241], ["O", 0.0846, 0.6533, 0.3973], ["O", 0.5485, 0.8222, 0.5486], ["Zr", 0.5005, 0.3396, 0.0527], ["O", 0.3165, 0.741, 0.7141], ["O", 0.6701, 0.1618, 0.8195], ["O", 0.8791, 0.7813, 0.9209], ["Zr", 0.7596, 0.5248, 0.4965], ["O", 0.9873, 0.95, 0.048], ["Zr", 0.4274, 0.6734, 0.0405], ["Zr", 0.188, 0.647, 0.7937], ["O", 0.7762, 0.4147, 0.1552], ["O", 0.3143, 0.3907, 0.1235], ["O", 0.1159, 0.1301, 0.1505], ["O", 0.7877, 0.4954, 0.679], ["O", 0.1619, 0.1766, 0.5888], ["Zr", 0.6851, 0.7937, 0.9179], ["O", 0.1819, 0.6536, 0.1488], ["O", 0.6057, 0.7373, 0.0737], ["O", 0.6081, 0.2019, 0.6027], ["Zr", 0.2738, 0.0537, 0.44], ["Zr", 0.0025, 0.0248, 0.2276], ["O", 0.892, 0.2037, 0.5946], ["O", 0.6044, 0.3897, 0.8935], ["Zr", 0.1624, 0.3602, 0.6775], ["Zr", 0.0539, 0.1669, 0.9761], ["O", 0.5771, 0.5893, 0.496], ["Zr", 0.7137, 0.5848, 0.1308], ["Zr", 0.9316, 0.3281, 0.1838], ["O", 0.4148, 0.7043, 0.2313], ["Zr", 0.5338, 0.7376, 0.376], ["O", 0.0571, 0.8324, 0.2486], ["O", 0.2056, 0.2228, 0.3662], ["Zr", 0.752, 0.1041, 0.9767], ["O", 0.1213, 0.9741, 0.7144], ["O", 0.3489, 0.0038, 0.6051], ["O", 0.3606, 0.6893, 0.4536], ["O", 0.8866, 0.1774, 0.0822], ["O", 0.2618, 0.5124, 0.6603], ["Zr", 0.6294, 0.5391, 0.7956], ["Zr", 0.3953, 0.5267, 0.5358], ["O", 0.6858, 0.1177, 0.3185], ["Zr", 0.5208, 0.0825, 0.2089], ["O", 0.8127, 0.7196, 0.4992], ["Si", 0.0777, 0.5006, 0.3919], ["O", 0.4372, 0.1137, 0.3746], ["Zr", 0.2376, 0.7386, 0.3112], ["Zr", 0.1616, 0.4923, 0.0625], ["O", 0.9136, 0.0923, 0.8575], ["Si", 0.3343, 0.9766, 0.9749], ["Zr", 0.5114, 0.2817, 0.7653], ["Zr", 0.5889, 0.2511, 0.4296], ["O", 0.7391, 0.6978, 0.7492], ["O", 0.2438, 0.4905, 0.3981], ["O", 0.614, 0.1817, 0.077], ["O", 0.0449, 0.3467, 0.0344], ["Zr", 0.0224, 0.2064, 0.468], ["O", 0.4408, 0.3711, 0.4451], ["O", 0.7583, 0.5814, 0.9424], ["Zr", 0.9068, 0.7262, 0.3348], ["O", 0.886, 0.6777, 0.1613], ["O", 0.7151, 0.3698, 0.4277], ["O", 0.0308, 0.5942, 0.9664], ["O", 0.416, 0.26, 0.9191], ["Si", 0.7163, 0.9817, 0.3699], ["O", 0.3944, 0.0469, 0.0874], ["O", 0.5109, 0.4526, 0.6831], ["O", 0.6959, 0.6528, 0.3063], ["O", 0.8506, 0.9345, 0.703], ["O", 0.2894, 0.5684, 0.9425], ["O", 0.524, 0.6801, 0.8642], ["O", 0.6115, 0.894, 0.7671], ["Zr", 0.7756, 0.1074, 0.6748], ["O", 0.8429, 0.9185, 0.3165], ["O", 0.6947, 0.9488, 0.0129], ["O", 0.3929, 0.993, 0.8383], ["O", 0.7256, 0.993, 0.516], ["O", 0.0648, 0.3955, 0.504]]}, "run_times": ["r²SCAN and HSE06 on the channel in our DFT code, 2 runs (3 to 12 atoms): 8 to 30 s each on 16 vCPUs (AMD EPYC, Intel Xeon).", "melt, quench and vibrations of the glass with PET-MAD, 6 runs (99 atoms): 1,009 to 1,249 s each on 4 vCPUs (Intel Xeon).", "r²SCAN relaxation of the glass in our DFT code, 6 runs (99 atoms): 98 to 351 s each on 16 vCPUs (AMD EPYC, Intel Xeon).", "levels of the glass in our DFT code, once with HSE06 and twice with dielectric-dependent PBE0, 6 runs (99 atoms): 183 to 368 s each on 16 vCPUs (AMD EPYC).", "melt and quench of the film with PET-MAD, 16 runs (123 atoms): 1,449 to 3,021 s each on 4 vCPUs (AMD EPYC).", "relaxation of the sheet on the film with PET-MAD and D3, 16 runs (159 atoms): 525 to 698 s each on 4 vCPUs (AMD EPYC).", "r²SCAN+rVV10 relaxation of the stack in our DFT code, 16 runs (159 atoms): 65 to 202 s each on 16 vCPUs (AMD EPYC, Intel Xeon)."]}